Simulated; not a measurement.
{"formula": "Cs2NaFe(CN)6", "space_group": "P2_1/c", "property": "magnetic ground state among collinear orders", "method": {"name": "r²SCAN", "program": "dft", "known_error": "On insulators without a U in our tests, it told rightly whether a magnet has a net moment or is an antiferromagnet in 124 of 135, missed measured ordered moments by 0.4 μB on average, and gave an order to 9 of 22 that really have none. Its competing phases and elements may have used one too. Put on one zero, their energies agreed within 0.13 meV per atom in nine of ten, but about one magnetic run in fifty ended in another state."}, "notes": ["The moments are spins alone, and a site's is that within a sphere whose radius is about 0.4 of its atom's shortest bond."], "caution": "Some of these results are doubtful; see the notes after them.", "structure": {"cell": {"a": 7.385, "b": 7.834, "c": 13.051, "beta": 123.8}, "sites": [["Cs", "4e", 0.2318, 0.0577, 0.7497], ["Na", "2a", 0, 0, 0], ["Fe", "2d", 0.5, 0, 0.5], ["C", "4e", 0.2699, 0.1429, 0.4767], ["C", "4e", 0.3349, 0.703, 0.9736], ["C", "4e", 0.369, 0.0083, 0.326], ["N", "4e", 0.1293, 0.2296, 0.4621], ["N", "4e", 0.2339, 0.6739, 0.4574], ["N", "4e", 0.2914, 0.0164, 0.2204]], "relaxed_in": "r²SCAN", "starting_structure": "a calculated one from the Materials Cloud three-dimensional crystals database, as copied in the data set Massive Atomic Diversity"}, "values": {"magnetic_order": "ferromagnetic", "kind_of_order_is_decided_in_this_method": false, "net_moment_μB_per_formula_unit": 1.0, "magnetisation_T": 0.037, "site_moments_μB": {"Fe": 0.87}, "list_of_orders_from_another_structure_or_filling": [{"order": "spins opposed in all of the Fe–Fe pairs at 7.61 Å and half at 7.64 Å", "energy_meV_per_magnetic_atom": -0.3}, {"order": "spins opposed in 1/4 of the Fe–Fe pairs at 7.61 Å and 1/4 at 7.64 Å", "energy_meV_per_magnetic_atom": -0.1}, {"order": "parallel spins", "energy_meV_per_magnetic_atom": 0}, {"order": "spins opposed in none of the Fe–Fe pairs at 7.61 Å and half at 7.64 Å", "energy_meV_per_magnetic_atom": 0.0}]}, "ground_state": {"method": "r²SCAN", "program": "dft", "energy_above_hull_meV_per_atom": 95}, "notes_on_the_results": {"notes": ["By their coarse meshes of k-points, the list's energies can be several meV off.", "The runs in the list of orders had another structure, spin state or filling of the orbitals than the ground state, so their energies don't measure the coupling of its spins.", "The crystal's relaxation began in space group P4/mnc with 32 atoms in the primitive cell, and didn't keep that symmetry.", "The magnetic order is undecided, since the lowest states are too close to rank with confidence. One of them has opposed spins and no net moment, and the values are for another. The spins lie 7.6 Å or more apart and hardly couple, so they would be paramagnetic at all but the lowest temperatures.", "This is the lowest state found from 12 collinear starts. The list's distances and energies, per Fe, are from rougher runs with fewer k-points, on one structure from earlier in the search, far from the final one. With the two compared states relaxed and with the full k-points, the best other state lies 0.1 meV per Fe higher. In the rougher runs, an opposed order at 0.0 meV per Fe has a gap in r²SCAN that is 0.10 eV wider than parallel spins'. The list leaves out further states, from 0.0 up.", "Parallel spins gain 56 meV per Fe by a distortion that changes the crystal's symmetry, to which an opposed order led, and the comparison allows for that.", "Without a U, the gap in r²SCAN of a compound with moments on an open d shell can be several times too narrow."]}}